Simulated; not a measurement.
{"formula": "Mo5CrGa2", "space_group": "P-4m2", "property": "magnetocrystalline anisotropy and orbital moments", "method": {"name": "r²SCAN with spin–orbit coupling, in the projected form, by second variation, summed by tetrahedra", "program": "dft", "known_error": "On 20 ferromagnetic metals in our tests, given their measured structures and orders, it had the measured easy direction for 16 and the anisotropy constant within a factor of two for 10, but another order can reverse its sign. r²SCAN has no unique form for spins that can tilt. On 60 random magnets with small cells, in the DFT code but with smearing, older PAW data and coarser k-meshes, the spin–orbit part in its multicollinear form, which we trust less, differed from the projected form's by a median of 21%, and had the other sign for 6. In the projected form, second variation came within 10% of self-consistent runs for 56 of the 58 of those that had both."}, "notes": ["The anisotropy is for 0 K, and includes the dipolar energy. We haven't tested the orbital moments against measurements.", "An element's sites are numbered as they come in the structure.", "The remaining notes are on the crystal's structure and ground state.", "r²SCAN puts the magnetic metals Cr, Fe and Co too low in energy beside many of their compounds, so one that has been made can seem unstable, most of all where that element is among its competing phases.", "r²SCAN can give a metal moments that are too large, or that the real one lacks, and can choose the wrong order."], "values": {"anisotropy_constant_MJ_per_m3": 0.16, "anisotropy_energy_meV_per_magnetic_atom": 0.11, "easy_axis": "c", "direction_is_clear_of_the_k_point_error": true, "spin_magnetisation_T": 0.08, "orbital_moments_μB": {"spins along c": {"Cr": 0.004}, "spins along a": {"Cr": -0.004}}}, "structure": {"cell": {"a": 4.918, "c": 4.862}, "sites": [["Mo", "1a", 0, 0, 0], ["Mo", "4k", 0.2487, 0.5, 0.2462], ["Cr", "1d", 0, 0, 0.5], ["Ga", "2g", 0, 0.5, 0.7414]], "relaxed_in": "r²SCAN", "starting_structure": "a calculated one from the Open Quantum Materials Database"}, "ground_state": {"method": "r²SCAN", "program": "dft", "energy_above_hull_meV_per_atom": 59, "magnetic_order": "ferromagnetic"}, "notes_on_the_results": {"notes": ["Spin–orbit coupling is added to the collinear state by second variation. In r²SCAN the spin moments within atomic spheres are Mo1 −0.35, Mo2 −0.07, Cr 1.65 μB. The magnetic atoms are taken to be those of Cr.", "The easy axis is c. Spins at right angles to it, along a, cost 0.115 meV per magnetic atom more, so K = 0.156 MJ/m³, to within about 0.053 from the k-points and how they are summed.", "In meV per magnetic atom, the energy along a less that along c is made of +0.115 from spin–orbit coupling in second variation with smearing, +0.014 from removing the smearing and −0.014 from the dipolar fields between the atoms (without a sample's shape). Half the change in each element's spin–orbit energy is Mo +0.172, Cr −0.050, Ga −0.003. That splits what two elements cause together equally between them, and would add up to the first part if second order were exact.", "Orbital moments are means over a site's atoms, projected on orthogonalised (Löwdin) atomic orbitals, in second variation, and positive where parallel to the atom's spin.", "The anisotropy field 2|K|/M would be 4.7 T and the hardness 5.32, but no field, magnetic hardness or energy product is given as a value where μ₀M is under 0.2 T.", "The dipolar part is summed over the spin density of the run without spin–orbit coupling. It leaves out each atom's field on itself, taking an atom to be all the points that lie nearest to it. With touching spheres as the atoms, it would be −0.016 meV per magnetic atom, in place of −0.014.", "In its projected form, r²SCAN sees the spin density only along the direction that is being tested, so a tilt of the spins away from that direction has no exchange field.", "The finest k-mesh has 11,664 points. The directions' energies are summed on it by tetrahedra, which have no smearing but converge more slowly with the k-mesh. The density, the spin and orbital moments and the elements' shares have a Gaussian smearing of 0.1 eV. The PAW data and the cutoff, of 528 eV, are the defaults of the DFT code."]}, "run_times": {"this_property": ["r²SCAN single point (8 atoms, 432 k-points, spin-polarised): 28 s on 4 vCPUs (Intel Xeon).", "NumPy and SciPy, dipolar sum over the spin density: 3 s on 4 vCPUs (Intel Xeon).", "r²SCAN single point with force-theorem magnetic anisotropy, continued from the converged state, 2 runs (8 atoms, 432 k-points, spin-polarised): 5.0 min (3,456-point k-mesh for the non-self-consistent bands) and 9.8 min (11,664-point k-mesh for the non-self-consistent bands) on 4 vCPUs (Intel Xeon).", "Together these used 61 vCPU-minutes."]}}